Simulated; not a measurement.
{"formula": "Sr13Rh2", "space_group": "P-1", "property": "surface energy and work function", "of": {"face": "(1 3 2)", "termination": "2 Sr, with Sr9Rh2 at 0.11 Å beneath it as cut"}, "method": {"name": "r²SCAN on a slab", "program": "dft", "known_error": "In our r²SCAN tests on four faces of Fe and Ni, work functions were 0.25 to 1.0 eV too low, and Fe's mean surface energy matched measurement; other magnets' are untested."}, "notes": ["The slab was started in the crystal's magnetic order, and no other was tried at the face.", "The surface stress is rough: in our test on one face of a metal, it went from 0.8 to 1.9 N/m with the mesh and the thickness.", "The cut breaks 14.6 Sr–Sr (4.13 to 4.38 Å) and 1.7 Sr–Rh (2.93 to 2.94 Å) bonds per nm², for the two new faces together.", "The slab is bare and stoichiometric. A learned potential (PET-OMat) chose its cut and starting positions, from which r²SCAN relaxed it. A reconstruction may have been missed, and no other thickness was tried."], "caution": "The crystal's structure or ground state is in some doubt; see the notes after the results.", "structure": {"cell": {"a": 7.461, "b": 9.618, "c": 11.368, "alpha": 64.95, "beta": 83.49, "gamma": 82.55}, "sites": [["Sr", "1a", 0, 0, 0], ["Sr", "2i", 0.0839, 0.8537, 0.6963], ["Sr", "2i", 0.1386, 0.7015, 0.3805], ["Sr", "2i", 0.2325, 0.5334, 0.0804], ["Sr", "2i", 0.3028, 0.3758, 0.7681], ["Sr", "2i", 0.3763, 0.2281, 0.4715], ["Sr", "2i", 0.4748, 0.0698, 0.1581], ["Rh", "2i", 0.1921, 0.1146, 0.7326]], "relaxed_in": "r²SCAN", "starting_structure": "a calculated one from the Open Quantum Materials Database", "slab": {"atoms": 60, "thickness_A": 12.2, "surface_cell": {"a": 13.62, "b": 17.7, "gamma": 85.4}}}, "values": {"surface_energy_J_per_m2": 0.41, "work_function_eV": 2.62, "tensile_surface_stress_averaged_over_directions_N_per_m": 0.3, "outer_atoms_move_out_from_slab_middle_A": {"Sr": -0.14}}, "ground_state": {"method": "r²SCAN", "program": "dft", "energy_above_hull_meV_per_atom": 6, "magnetic_order": "ferromagnetic", "kind_of_order_is_decided_in_this_method": false}, "notes_on_the_results": {"notes": ["Another cut of this face gives 0.46 J/m².", "The remaining notes are on the crystal's structure and ground state.", "The magnetic order is undecided, since a rougher run with opposed spins, which are slight within the atomic spheres, ended near or below parallel spins and wasn't followed up. DFT often gives a metal weak moments that the real one lacks, so this one's may not be real."]}, "run_times": {"this_property": ["The learned potential PET-OMat, first guess at the structure, which DFT may not use (15 atoms): 9 s on 4 vCPUs (AMD EPYC).", "The learned potential PET-OMat, screening and relaxations of candidate slabs, 4 runs (at most 96 atoms): from 43 s (1 face) to 3.0 min (20 faces) on 16 vCPUs, summing to 5.3 min.", "r²SCAN relaxation in a fixed cell, 5 runs (spin-polarised, cell with vacuum): from 9.5 min (30 atoms, 16 k-points, 4 steps) to 35 min (60 atoms, 9 k-points, 4 steps) on 16 vCPUs, summing to 1.9 h.", "r²SCAN relaxation in a fixed cell (60 atoms, 8 k-points, spin-polarised, cell with vacuum, 4 steps): 22 min on 32 vCPUs (Intel Xeon).", "r²SCAN single point, 8 runs (spin-polarised): from 11 min (15 atoms, 396 k-points) to 46 min (60 atoms, 16 k-points, cell with vacuum) on 16 vCPUs, summing to 3.0 h.", "Together these used 91 vCPU-hours.", "These runs were for 5 cuts of its faces together."]}}